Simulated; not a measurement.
{"formula": "Sr3CaHf4O12", "space_group": "Pm", "property": "point defect", "of": {"defect": "La on Sr's site", "site": ["Sr", "1a", 0.4846, 0, 0.507]}, "method": {"name": "r²SCAN supercell at one k-point, searched from several starting structures in PBEsol, corrected for its size, and set against HSE06's band edges", "program": "VASP 6.6.1, with our DFT code for the band edges and the permittivity, and pydefect 0.10.1 for the correction"}, "notes": ["Charges from +1 to −1 were calculated, in a supercell of 80 atoms whose images lie 11.4 Å apart. There, at one mean-value k-point, away from Γ, VASP relaxed twelve defect structures with PBEsol, and then, with r²SCAN, the best at each charge that the defect held. A relaxation stops, often at its first step in the second functional, once it is predicted to gain under 4 meV more in the first or 8 meV in the second, and that gain is counted. One that runs out of steps may have up to 50 meV left. The size correction (after Kumagai and Oba) uses a static permittivity of 26 to 33 by axis. Of three sites it is on the one that is lowest at a charge of +1, by 0.04 and 0.04 eV in PBEsol. Its other charges were started only there, and on another site its levels may differ.", "The remaining notes are on the crystal's structure and ground state.", "The gap in r²SCAN is typically 20 to 30% too narrow, by our tests."], "caution": "Some of these results are doubtful; see the notes after them.", "structure": {"cell": {"a": 5.718, "b": 8.121, "c": 5.782, "beta": 90.16}, "sites": [["Sr", "1a", 0, 0, 0], ["Sr", "1a", 0.4846, 0, 0.507], ["Sr", "1b", 0.4981, 0.5, 0.4436], ["Ca", "1b", 0.9856, 0.5, 0.9306], ["Hf", "2c", 0.4928, 0.2525, 0.9738], ["Hf", "2c", 0.9938, 0.2519, 0.4712], ["O", "1a", 0.5635, 0, 0.9655], ["O", "1a", 0.9202, 0, 0.4485], ["O", "1b", 0.0655, 0.5, 0.5124], ["O", "1b", 0.3994, 0.5, 0.9856], ["O", "2c", 0.2092, 0.2093, 0.757], ["O", "2c", 0.2846, 0.2158, 0.2631], ["O", "2c", 0.7085, 0.2872, 0.6882], ["O", "2c", 0.7877, 0.3009, 0.1794]], "relaxed_in": "r²SCAN", "starting_structure": "a calculated one from the Materials Project"}, "values": {"host_band_gap_eV": 5.91, "stable_charges": [1, 0], "further_charges_may_be_stable": true, "transition_levels": [{"charges": "+1/0", "above_valence_band_eV": null, "below_conduction_band_eV": null}], "formation_energy_with_fermi_level_at_valence_band_top_eV": {"+1": -4.81, "0": null}, "formation_energy_with_fermi_level_in_mid_gap_eV": -1.86, "growth_for_these_energies": {"favours_the_defect": "most", "chemical_potentials_from_elements_at_0_K_eV": {"La": -0.48, "Sr": -0.53}, "in_equilibrium_with": ["the phases into which the crystal would decompose, in its place", "solid CaHfO₃ from the Materials Project", "solid SrHfO₃ from the Materials Project", "solid CaO from the Materials Project", "solid Hf₆O (structure by analogy)", "solid La₂Hf₂O₇ from the Materials Project"]}, "unpaired_electrons": {"+1": 0, "0": 1}}, "ground_state": {"method": "r²SCAN", "program": "our DFT code", "energy_above_hull_meV_per_atom": 8, "magnetic_order": "none"}, "notes_on_the_results": {"notes": ["Aligned by the mean electrostatic potential, HSE06's valence-band top lies 0.75 eV below r²SCAN's, and its conduction-band bottom 0.29 eV above r²SCAN's, whose gap is 4.87 eV with the supercell's settings. These values leave out spin–orbit coupling, which narrows the ground state's gap by 0.09 eV. Unless it is said below, a deep level stays put while those edges move, so its depth changes by that edge's shift.", "It isn't known whether the defect can turn negative.", "At a charge of +1, it has 8 O at 2.46 to 2.79 Å, where Sr had 8 O at 2.51 to 2.86 Å. At a charge of 0 the defect has the localised electron. 80% of its orbital is on one La. The La's 10 bonds to O, of 2.46 to 3.20 Å, lengthen by between 0.03 and 0.11 Å.", "These energies put the crystal 8 meV per atom above its competing phases of other formulas, which is within the functional's error, so it is taken as level with them, which narrows the chemical potentials' range or fixes them.", "The following capture's numbers are only for information, and aren't settled, since the energy of one of its two charges isn't. At a charge of 0 the defect can capture a hole from the valence-band top, which frees 5.32 eV. The atoms then move, by 1.5 amu^½ Å in mass-weighted distance, and give 0.86 eV to phonons, so the emission peaks at 4.46 eV. Of that relaxation, 0.40 eV is the correction for the cell's size, mostly for the ions' polarisation beyond it. The motion and its forces are only those within the cell. By the forces that set off that motion, the phonons' mean energy is 56 meV, and so the Huang–Rhys factor is 15. That makes the band 0.51 eV wide at half its height in the cold, and 0.58 eV at 300 K. The two states' parabolas cross 5.8 eV up, which is the classical barrier to capture without light. Any error in HSE06's gap passes into these energies.", "Where La has a partly filled d or f shell, its levels are less sure, since r²SCAN misplaces such a shell. At a charge of −1 the extra electrons spread widely from each of the search's usual starting structures that settled in PBEsol, whose conduction band lies too low. So four distorted starting structures were relaxed again at a k-point where that band lies 0.17 eV higher. None gave a settled structure with those electrons localised in the gap. A DX centre isn't ruled out.", "At a charge of 0 the electron settles on La, whose empty 4f levels r²SCAN puts too low, so that charge's energy and levels aren't settled.", "These numbers aren't settled, and are only for information. With the Fermi level at the valence-band top, the formation energy came out at 0.51 eV at a charge of 0. A localised carrier's energy is from an orbital of the distorted cell without it, and moves with its band edge from r²SCAN to HSE06. Counted from the valence-band top, the runs put the level (+1/0) at 5.32 eV.", "O₂ is taken as no richer than at 1000 K and 1 bar, and all else is at 0 K. With the Fermi level less than 4.81 eV above the valence-band top its energy is below zero, so it would form until it had pushed the Fermi level back.", "Only the nearest neighbours are listed, so longer bonds may be left out. HSE06 often makes so wide a gap too narrow, by a few tenths of an eV or, in the widest, by over 2 eV, so levels may lie further from one edge or both than is given, and one just inside the true gap may be missed. The edges' error also passes into the formation energies of charged states, and of those with a shallow or localised carrier."], "on_the_method": {"known_error": "Twenty donors' levels were 0.15 eV from measured ones on average, but the seven deeper than 0.1 eV were 0.4 off and the worst 1.4; formation energies were 0.5 eV off for Schottky and Frenkel pairs, nearly all in halides, and a like calculation of neutral oxygen vacancies was 0.8 eV off."}}, "run_times": {"this_property": ["Our DFT code, r²SCAN single point (20 atoms, 36 k-points): 29 s on 4 vCPUs (Intel Xeon).", "Our DFT code, HSE06 single point with band energies (20 atoms, 24 k-points, bands at 1 k-point): 89 s on 16 vCPUs (Intel Xeon).", "Our DFT code, r²SCAN single point with band energies (20 atoms, 64 k-points, bands at 4 k-points): 43 s on 4 vCPUs (Intel Xeon).", "Our DFT code, r²SCAN DFPT Γ-point phonons, permittivity and Born charges with their ground state (20 atoms, 36 k-points, further k-points of its own for the field's response): 1.8 min on 16 vCPUs (Intel Xeon).", "pydefect, finite-size charge corrections, 18 runs: 1 to 2 s each on 4 vCPUs (AMD EPYC), summing to 33 s.", "Its runs, timed or not, include those on the perfect crystal, and any on an element, but not those behind its hull of competing phases."]}}